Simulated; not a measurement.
{"formula": "MoN", "space_group": "P6_3mc", "property": "thermal expansion", "method": {"name": "harmonic phonons by finite displacements in r²SCAN", "program": "Our DFT code for the forces and phonopy 4.13 for the interpolation, with our own scripts for the force constants and sums", "known_error": "In our tests of r²SCAN, 11 of 136 crystals with a measured structure had an imaginary mode, and in 7 crystals whose lowest mode was at 20i to 73i cm⁻¹, VASP's lay within 9 cm⁻¹ of it."}, "notes": ["The electrons are smeared by 0.15 eV, which weakens any anomaly that comes from the Fermi surface.", "In a metal an imaginary mode can depend on the functional: in our test on a compound without moments, one of about 70i cm⁻¹ in r²SCAN was a real 75 in PBEsol.", "The k-points can move a metal's low modes far: in our tests a denser mesh raised one by half in one metal, and made a large imaginary one real in another."], "caution": "Some of these results are doubtful; see the notes after them.", "values": {"mean_linear_expansion_at_300_K_1e-6_per_K": null}, "structure": {"cell": {"a": 5.737, "c": 5.638}, "sites": [["Mo", "2a", 0, 0, 0], ["Mo", "6c", 0.4858, 0.5142, 0.0066], ["N", "2b", "1/3", "2/3", 0.7313], ["N", "6c", 0.1665, 0.8335, 0.263]], "relaxed_in": "r²SCAN", "starting_structure": "a measured one from the Crystallography Open Database"}, "ground_state": {"method": "r²SCAN", "program": "our DFT code", "energy_above_hull_meV_per_atom": 33, "magnetic_order": "none"}, "notes_on_the_results": {"notes": ["No expansion was calculated, since the quasi-harmonic approximation needs every phonon to be real.", "The imaginary modes weren't calculated again with more k-points, although too few can make one where the bands are steep.", "There are imaginary modes at 2 of the 4 wavevectors that were calculated. The lowest calculated mode is 112i cm⁻¹ at Γ. It has 95% of its kinetic energy on Mo, and moves the atoms mostly perpendicular to c. Mo moves furthest. So the crystal, as calculated, would distort at 0 K, unless zero-point motion prevents it. Heat can make such a structure stable, which harmonic phonons can't show."]}, "run_times": {"this_property": ["Our DFT code, r²SCAN single point (16 atoms, 384 k-points): 20 s on 4 vCPUs (AMD EPYC).", "Our DFT code, r²SCAN single point, 46 runs: from 17 s (16 atoms, 384 k-points) to 75 s (32 atoms, 192 k-points) on 16 vCPUs (AMD EPYC), summing to 41 min.", "phonopy, phonon spectrum and thermal properties from given force constants (16 atoms): 3 s on 4 vCPUs (AMD EPYC).", "phonopy, phonon density of states from given force constants (16 atoms): 2 s on 4 vCPUs (AMD EPYC).", "Together these used 11 vCPU-hours."]}}